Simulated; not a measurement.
{"formula": "Zr2VAu", "space_group": "P4/mmm", "property": "magnetic ground state among collinear orders", "method": {"name": "r²SCAN", "program": "dft", "known_error": "On metals of V to Ni other than oxides and halides in our tests, it told rightly whether a magnet has a net moment or is an antiferromagnet in 82 of 96, made strong magnets' net moments 14% too large on average, and gave moments to 13 of 22 that have no magnetic order. Its competing phases and elements may have used any of our builds. Put on one zero, their energies agreed within 0.13 meV per atom in nine of ten, but about one magnetic run in fifty ended in another state."}, "notes": ["The moments are spins alone, and a site's is that within a sphere whose radius is about 0.4 of its atom's shortest bond.", "The values with spin–orbit coupling rest on a further run, with no atom moved and the spins started along c. All the others leave it out.", "Plain r²SCAN's moments in the antiferromagnetic metals that we tested were about right where the measured ones are large, but 1 to 2 μB too high where those are about 2 μB or less. Plain r²SCAN also gives moments, small or large, to many metals that have no magnetic order."], "caution": "Some of these results are doubtful; see the notes after them.", "structure": {"cell": {"a": 3.419, "c": 6.631}, "sites": [["Zr", "2g", 0, 0, 0.2414], ["V", "1c", 0.5, 0.5, 0], ["Au", "1d", 0.5, 0.5, 0.5]], "relaxed_in": "r²SCAN", "starting_structure": "a calculated one from the Alexandria database"}, "values": {"magnetic_order": "antiferromagnetic", "kind_of_order_is_decided_in_this_method": true, "net_moment_μB_per_formula_unit": 0.0, "site_moments_μB": {"Zr": [0.18, -0.18], "V": [1.98, -1.98]}, "with_spin_orbit": {"sizes_of_spin_moments_μB": {"Zr": 0.18, "V": 1.96}}, "without_it_on_the_same_k_points": {"sizes_of_spin_moments_μB": {"Zr": 0.18, "V": 1.97}}, "list_of_orders": [{"order": "the ground state's order (spins opposed in none of the V–V pairs at 3.43 Å and all at 6.61 Å)", "energy_meV_per_magnetic_atom": -15.7}, {"order": "parallel spins", "energy_meV_per_magnetic_atom": 0}, {"order": "spins opposed in half of the V–V pairs at 3.43 Å and all at 6.61 Å", "energy_meV_per_magnetic_atom": 33}, {"order": "spins opposed in all of the V–V pairs at 3.43 Å and none at 6.61 Å", "energy_meV_per_magnetic_atom": 34}]}, "ground_state": {"method": "r²SCAN", "program": "dft", "energy_above_hull_meV_per_atom": 41}, "notes_on_the_results": {"notes": ["By their coarse meshes of k-points, the list's energies can be several meV off.", "Spins are parallel out to 4.84 Å, and opposed in all of the V–V pairs at 6.63 Å and in none at 6.84 Å. The spins form alternating (001) layers, 6.6 Å apart.", "This is the lowest state found from seven collinear starts. The list's distances and energies, per V, are from rougher runs with fewer k-points, on the structure relaxed from parallel spins. With the two compared states relaxed and with the full k-points, this state lies 19.1 meV per V below parallel spins. The list leaves out further states, from +43 up."]}}